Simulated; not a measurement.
{"formula": "GaV4Se8", "space_group": "F-43m", "property": "relaxed structure and ground state", "method": {"name": "r²SCAN", "program": "dft", "in_general": "The crystal is relaxed with density functional theory in a plane-wave PAW code, using r²SCAN, a meta-GGA functional, with spin. DFT starts from a learned potential's guess (PET-MAD or PET-OMat) where that lies near the starting structure, and from the starting structure too where the guess goes far. A few collinear magnetic orders are tried wherever a moment survives, and the relaxation keeps the starting symmetry unless such an order lowers it. All this is at 0 K, for perfectly ordered crystals, without zero-point energy, spin–orbit coupling, a Hubbard U or long-range dispersion forces.", "caveats": ["In our tests r²SCAN made most magnetic metals' net moments too large, a few by over half. A weak moment can be several times too large, and even a large one may not be real.", "The ground state's runs didn't search the filling of the open d or f shell, so a state of lower energy, perhaps with a gap, may have been missed."]}, "notes": ["In our tests r²SCAN made most magnetic metals' net moments too large, a few by over half. A weak moment can be several times too large, and even a large one may not be real."], "caution": "Some of these results are doubtful; see the notes after them.", "structure": {"cell": {"a": 10.202}, "sites": [["Ga", "4a", 0, 0, 0], ["V", "16e", 0.396, 0.396, 0.396], ["Se", "16e", 0.1365, 0.1365, 0.1365], ["Se", "16e", 0.6307, 0.6307, 0.6307]], "relaxed_in": "r²SCAN", "starting_structure": "a measured one from the Crystallography Open Database", "before_relaxation": {"space_group": "F-43m", "cell": {"a": 10.135}, "sites": [["Ga", "4a", 0, 0, 0], ["V", "16e", 0.3966, 0.3966, 0.3966], ["Se", "16e", 0.1363, 0.1363, 0.1363], ["Se", "16e", 0.6322, 0.6322, 0.6322]]}}, "values": {"volume_Å3_per_atom": 20.42, "density_g_per_cm3": 5.66, "formation_energy_eV_per_atom": -0.918, "cohesive_energy_eV_per_atom": 4.13, "band_gap_eV": 0.0, "magnetic_order": "ferromagnetic", "net_spin_moment_μB_per_formula_unit": 5.0, "largest_atomic_spin_moment_μB": 1.28}, "measured": ["Measured at an unlisted temperature: a = 10.135 Å (Haeuseler et al., International Journal of Inorganic Materials 3, 409, 2001; COD 1526225). The relaxed volume is 2.0% larger. In the measured cell, the relaxed fractional coordinates put every atom within 0.03 Å of its measured place."], "notes_on_the_results": {"notes": ["Relaxed GaV₄Se₈: space group F-43m, 13 atoms in the primitive cell, 20.42 Å³ per atom, 5.66 g/cm³", "Neighbours: Ga has 4 Se at 2.41 Å [GaSe₄ tetrahedron]. V has 6 Se (3 at 2.43 and 3 at 2.69 Å) and 3 V at 3.00 Å [VSe₆ octahedron, uneven bonds, angles 75 to 102°]. Se1 has 1 Ga at 2.41 Å and 3 V at 2.69 Å. Se2 has 3 V at 2.43 Å.", "Formation energy: −0.918 eV per atom, from α-Ga (space group Cmce), bcc V (space group Im-3m) and trigonal Se (space group P3_121).", "Magnetism: ferromagnetic, with a net moment of 5.00 μB per formula unit (μ₀M = 0.219 T). The moments within atomic spheres, whose radii are about 0.4 of each atom's shortest bond and so grow with it, are V 1.28, Se1 −0.07, Se2 −0.13 μB.", "This is the lowest state found from six collinear starts. On the structure relaxed from parallel spins, rougher runs with fewer k-points give the states these energies in meV per V, by the share of V–V pairs that are opposed: parallel, 0; none at 3.00 Å, 2/3 at 4.21 Å and 2/3 at 6.28 Å, +11.4; 2/3 at 3.00 Å, none at 4.21 Å and 2/3 at 6.28 Å, +101; 2/3 at 3.00 Å, 2/3 at 4.21 Å and 2/3 at 6.28 Å, +115. With the full k-points, and relaxed only where that promised a gain, the best other state lies 11.3 meV per V higher. The list leaves out further states, from +118 up.", "The V ions lie on a symmetry axis with their d level partly filled, and no run started from a Jahn–Teller distortion that alternates from ion to ion. So r²SCAN could have missed a gap that needs such a distortion, or an order of the orbitals or charges.", "Band gap (r²SCAN): none, or under 0.05 eV, as the valence and conduction bands touch or nearly do. They are at most 0.02 eV apart, and the search goes no further. The density of states at the Fermi level, averaged over about 0.1 eV, is 0.06 per eV per atom. Its spin polarisation is 75%, in favour of the minority spin. It is a half-metal: the majority spin has a gap of 1.05 eV, with the Fermi level 0.87 eV above the gap's lower edge. But the average reaches an edge of that gap, so the polarisation isn't a half-metal's 100% in the other spin, and the crystal may only be near one."]}, "run_times": {"this_calculation": ["r²SCAN single point, 5 runs (13 atoms): from 13 s (5×5×5 k-mesh, light settings) to 34 s (7×7×7 k-mesh, spin-polarised) on 4 vCPUs (AMD EPYC), summing to 1.9 min.", "r²SCAN single point, 7 runs (spin-polarised): from 15 s (13 atoms, 432 k-points) to 64 s (26 atoms, 192 k-points) on 16 vCPUs, summing to 4.0 min.", "r²SCAN relaxation, 3 runs (spin-polarised): from 16 s (13 atoms, 6×6×6 k-mesh, 6 steps) to 95 s (26 atoms, 72 k-points, 10 steps) on 16 vCPUs (AMD EPYC), summing to 2.5 min.", "r²SCAN single point (13 atoms, 5×5×5 k-mesh, spin-polarised, light settings): 49 s on 4 vCPUs (AMD EPYC).", "r²SCAN single point with band energies, 5 runs (13 atoms, 432 k-points, spin-polarised): from 16 s (bands at 11 k-points) to 38 s (bands at 110 k-points) on 16 vCPUs (AMD EPYC), summing to 1.9 min.", "Together these used 2.4 vCPU-hours."]}}